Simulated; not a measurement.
{"formula": "C10Cl8", "space_group": "P2_1/c", "property": "point defect", "of": {"defect": "Se on Cl's site", "site": ["Cl", "4e", 0.4748, 0.4986, 0.156]}, "method": {"name": "HSE06 supercell at one k-point, with the atoms held where r²SCAN+rVV10 left them after a search in PBEsol, and corrected for its size", "program": "VASP 6.6.1, with our DFT code for the band gap and the permittivities, and pydefect 0.10.1 for the correction"}, "notes": ["Charges from +1 to −1 were calculated, in a supercell of 144 atoms whose images lie 12.0 Å apart. There, at one mean-value k-point, away from Γ, VASP relaxed twelve defect structures with PBEsol, and then, with r²SCAN+rVV10, the best at each charge that the defect held. A relaxation stops, often at its first step in the second functional, once it is predicted to gain under 4 meV more in the first or 8 meV in the second, and that gain is counted. One that runs out of steps may have up to 50 meV left. The size correction (after Kumagai and Oba) uses a static permittivity of 2.4 to 4.3 by axis. Of three sites it is on the one that is lowest at a charge of −1, by 0.12 and 0.28 eV in PBEsol. Its other charges were started only there, and on another site its levels may differ. Of the eight sites that Cl has, only three were calculated.", "The remaining notes are on the crystal's structure and ground state.", "In a crystal of molecules, the gap in r²SCAN+rVV10 was typically 35 to 45% narrower than by G₀W₀ in our tests."], "caution": "Some of these results are doubtful; see the notes after them.", "structure": {"cell": {"a": 9.655, "b": 7.086, "c": 19.317, "beta": 111.02}, "sites": [["C", "4e", 0.0334, 0.1245, 0.2373], ["C", "4e", 0.0578, 0.1752, 0.1162], ["C", "4e", 0.0946, 0.6797, 0.4181], ["C", "4e", 0.1075, 0.1294, 0.316], ["C", "4e", 0.1248, 0.1243, 0.1924], ["C", "4e", 0.1238, 0.6185, 0.3006], ["C", "4e", 0.1855, 0.6376, 0.3769], ["C", "4e", 0.2596, 0.1053, 0.3477], ["C", "4e", 0.277, 0.0723, 0.2267], ["C", "4e", 0.3433, 0.0636, 0.3029], ["Cl", "4e", 0.0176, 0.1822, 0.3759], ["Cl", "4e", 0.1608, 0.2435, 0.5662], ["Cl", "4e", 0.1757, 0.7356, 0.5099], ["Cl", "4e", 0.2454, 0.5694, 0.2563], ["Cl", "4e", 0.3487, 0.1178, 0.4417], ["Cl", "4e", 0.3726, 0.6151, 0.4226], ["Cl", "4e", 0.3777, -0.0074, 0.1754], ["Cl", "4e", 0.4748, 0.4986, 0.156]], "relaxed_in": "r²SCAN+rVV10", "starting_structure": "a measured one from the Crystallography Open Database"}, "values": {"stable_charges": null, "transition_levels": null}, "ground_state": {"method": "r²SCAN+rVV10", "program": "our DFT code", "energy_above_hull_meV_per_atom": 128, "magnetic_order": "none"}, "notes_on_the_results": {"notes": ["VASP then ran HSE06 on three of the defect's structures and on the perfect cell, with the atoms held. Those are the states that were stable in r²SCAN or might become so, and the hybrid hasn't tested any other charge. The valence-band top is the perfect cell's highest level, moved by r²SCAN's step from its k-point to the true top, and the gap of 2.9 eV is HSE06's by our DFT code.", "Its levels in HSE06 aren't settled, since not every run finished soundly.", "Counting from the valence-band top, the study from r²SCAN+rVV10's energies, in the same gap, has (0/−1) at 1.76 eV.", "These further numbers aren't settled. By HSE06's own states, at 0 and −1, (0/−1) lies 1.06 eV below the conduction-band bottom."], "on_the_method": {"known_error": "Only two deep acceptors' levels were checked, which were 0.06 and 0.13 eV deeper than measured."}}, "run_times": {"this_property": ["Our DFT code, r²SCAN single point, 2 runs (72 atoms): 8 s (8 k-points) and 27 s (36 k-points) on 16 vCPUs (Intel Xeon).", "Our DFT code, r²SCAN single point with band energies, 4 runs (72 atoms): from 30 s (18 k-points, bands at 4 k-points) to 74 s (8 k-points, bands at 38 k-points) on 16 vCPUs, summing to 3.6 min.", "Our DFT code, HSE06 single point with band energies (72 atoms, 4 k-points, bands at 3 k-points): 4.3 min on 32 vCPUs (Intel Xeon).", "Our DFT code, r²SCAN DFPT Γ-point phonons, permittivity and Born charges with their ground state (72 atoms, 12 k-points, further k-points of its own for the field's response): 8.0 min on 16 vCPUs (Intel Xeon).", "pydefect, finite-size charge corrections, 12 runs: 2 to 4 s each on 4 vCPUs (AMD EPYC), summing to 34 s.", "Its runs, timed or not, include those on the perfect crystal, and the semilocal search for the defect's structures."]}}